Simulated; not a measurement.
{"material": "amorphous Al₀.₇Ga₀.₃O₁.₅ on monolayer WSe₂", "family": "amorphous insulators on monolayer channels", "design": {"channel": "WSe2", "host": "Al", "guest": "Ga", "share": 0.3, "nitrogen": 0}, "what": "band alignment of amorphous Al₀.₇Ga₀.₃O₁.₅ and monolayer WSe₂, as the mean of 11 stacks", "method": "A stack is periodic, with one perfect trigonal prismatic sheet of 12 formula units between the two faces of a film of the insulator. The film was melted and quenched alone by the learned potential PET-MAD, with every mass set to 25 u, and four hydrogens on each face, which extra anions balance (two H₂O in an oxide). Restraints kept it within 21 Å, the anions apart, and each hydrogen on an anion near its face. That potential, with D3's dispersion, laid the sheet on the film and set the stack's height. Then r²SCAN+rVV10 relaxed its atoms for up to about eight steps at Γ, and r²SCAN at one other k-point lined up the sheet and the film's middle by the potentials at their atoms. The insulator's edges are medians over 6 cells of the glass alone, which PET-MAD quenched and r²SCAN relaxed. They are from PBE0 with 1/ε∞ of exact exchange, in one snapshot of PET-MAD's zero-point and 300 K vibrations. The sheet is cut from the 2H crystal, as r²SCAN+rVV10 relaxes that. Its edges are the free sheet's in HSE06, each moved as spin–orbit coupling moves r²SCAN's. The code is our DFT code, but for the crystal, the spin–orbit shifts and the glass's ε∞, which are VASP's. VASP is version 6.6.1, in our patched build r9 for the channel, and our patched build r10 for the permittivity. Stacks and cells of the glass are tested by their structures, with limits of our own, and those that fail are left out of the means. A stack fails if its film flew apart in the melt, if its film is polarised, if it holds a molecule of N₂, or if it partly crystallised. A cell of the glass fails for either of the last two reasons, and also counts as partly crystallised if neighbouring cations' bond-order vectors q₆ overlap by over 0.5 on average. One with a bond between two anions is also run in r²SCAN on 2×2×2 k-points, and fails unless it has a gap of at least 0.5 eV there. Any that fail several tests are counted under only one. The method's own check against measurements was made without these tests. A film counts as polarised if its ions' formal charges, such as −2 for O, add up to a dipole of over 15 e Å, or if its potential varies by over 1 eV with depth. That potential is r²SCAN's at the atoms, less the bulk glass's, averaged over each of six layers 3 Å deep, and without the part that the two surfaces share in the median of this design's films. PET-MAD gives forces in two ways, as the gradient of its energy and by a quicker direct prediction, which needn't agree with it. The glass alone was quenched with the gradient. The stacks, and the glasses in the method's own check against measurements, were quenched with the direct forces. The optical permittivity is from r²SCAN in VASP.", "check_against_measurements": {"summary": "This method failed its check, against 20 barriers for holes by photoemission on MoS₂ and WS₂ of one or more layers. A change of insulator was 1.31 eV off (root mean square), where 0.5 was allowed and predicting no change gives 1.28. The values were 1.0 eV off, and the worst, one each of TiO₂ and ZnO, 2.5 eV. Three changes of channel on silica were 0.95 eV off, against 0.57. Six conduction edges by internal photoemission were from 0.4 eV too low to 1.4 eV too high. These figures are from before hydrogen was tethered to the anions in the melt. The channel's gap, which the barrier for electrons subtracts, is unchecked, as are the density, the permittivity and the bonds.", "properties": {}}, "caveats": ["A stack has a gap if r²SCAN gives it over 0.3 eV at its one k-point. The others are averaged in, and the mean is unsound if they are the majority.", "By our own rule, a cell is partly crystallised if its cations' strongest Bragg peak is over half a perfect crystal's. Glassy ones have 0.15 to 0.4 of it, and some lie between.", "The hybrid's gaps of these glasses can miss those of real films by about 2 eV either way. Silica's is 9.9 eV against a measured 8.9 (Afanas'ev and Stesmans, 2000).", "The quick quench leaves defects in some films, such as molecules of water, or silicon with under four anions."], "caution": "Some of these results are doubtful; see the notes after them.", "percent_of_stacks_with_a_gap": 100.0, "channel_gap_ev": 1.763, "values": {"electron_barrier_ev": 0.235, "hole_barrier_ev": 4.238, "insulator_gap_ev": 6.236, "density_g_cm3": 3.604, "optical_permittivity": 2.867}, "standard_errors_of_sampling": {"electron_barrier_ev": 0.173, "hole_barrier_ev": 0.158, "insulator_gap_ev": 0.136, "density_g_cm3": 0.045, "optical_permittivity": 0.022}, "standard_deviation_between_stacks_ev": 0.49, "with_the_glass_edges_from": {"r2scan": {"electron_barrier_ev": -0.618, "hole_barrier_ev": 2.495}, "hse06": {"electron_barrier_ev": -0.321, "hole_barrier_ev": 3.338}, "dielectric_dependent_pbe0_at_rest": {"electron_barrier_ev": 0.354, "hole_barrier_ev": 4.412}}, "tests_of_the_structures": {"stacks": {"calculated": 16, "passed": 11, "polarised": 5}, "cells_of_the_glass": {"calculated": 6, "passed": 6}}, "estimate_for_four_sheets": {"how": "No such stack was calculated. Four free sheets' edges are placed by the potentials at their outermost sheet's atoms, in the monolayer's line-up. They are from a 6×6 k-mesh, which can widen the gap by about 0.1 eV.", "electron_barrier_ev": 0.351, "hole_barrier_ev": 4.295, "channel_gap_ev": 1.59}, "definitions": "The barrier for holes is the channel's valence edge less the insulator's, and that for electrons is the insulator's conduction edge less the channel's. By our own rule, the glass's valence edge passes over one filled level for every 20 anions, which in oxides usually puts it 0.2 to 0.7 eV under the highest, and with nitrogen can put it further. Its conduction edge passes over up to as many empty levels that are spread over fewer than ten atoms.", "notes_on_the_results": {"caveats": ["The barriers rest on the dipoles of the film's faces, which the potential and the assumed amount of hydrogen set, and the standard errors leave that out. The potential feels no long-range field, and nothing keeps a film unpolarised. So a stack's barriers are for the film's middle, between faces whose own can differ by up to 1 eV in the stacks that count. An insulator that is grown on a sheet may meet it quite differently, and its screening of the sheet's gap isn't included."]}, "run_times": ["r²SCAN and HSE06 on the channel in our DFT code, 2 runs (3 to 12 atoms): 24 to 45 s each on 16 vCPUs (AMD EPYC, Intel Xeon).", "melt and quench of the film with PET-MAD, 16 runs (162 atoms): 1,930 to 3,237 s each on 4 vCPUs (AMD EPYC).", "relaxation of the sheet on the film with PET-MAD and D3, 16 runs (198 atoms): 364 to 980 s each on 4 vCPUs (AMD EPYC).", "r²SCAN+rVV10 relaxation of the stack in our DFT code, 16 runs (198 atoms): 70 to 210 s each on 16 vCPUs (AMD EPYC, Intel Xeon).", "melt, quench and vibrations of the glass with PET-MAD, on its energy's gradient, 6 runs (125 atoms): 5,572 to 5,765 s each on 4 vCPUs (AMD EPYC).", "r²SCAN relaxation of the glass in our DFT code, 6 runs (125 atoms): 160 to 303 s each on 16 vCPUs (AMD EPYC, Intel Xeon).", "levels of the glass in our DFT code, once with HSE06 and twice with dielectric-dependent PBE0, 6 runs (125 atoms): 225 to 389 s each on 16 vCPUs (AMD EPYC, Intel Xeon)."]}